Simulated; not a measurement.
{"material": "amorphous W₇₇Cu₂₃", "nominal_atomic_percent": {"Cu": 23.0, "W": 77.0}, "how_its_cells_were_made": "The learned potential PET-MAD-S 1.6 cooled 6 melts of about 100 atoms (starting temperature 2700 to 3000 K) at 21 to 190 K/ps, with its pressure corrected to DFT's, to 45% of their starting temperature, and then to 300 K in a few ps. VASP, in r²SCAN at one k-point, without spin, then relaxed each glass's atoms and volume at 0 K. So fast a quench leaves more disorder than a real glass has, and the composition may really crystallise or unmix.", "cell": "Number 1 of 6. One cell's values scatter about the glass's.", "atoms_in_the_cell": {"Cu": 22, "W": 75}, "structure": {"method": "A learned potential's quench, relaxed in r²SCAN by VASP.", "cubic_cell_side_angstrom": 11.42, "positions_angstrom": {"Cu": [[0.54, 7.56, 4.48], [2.35, 4.95, 8.98], [10.47, 9.74, 5.38], [6.4, 4.59, 10.82], [4.77, 1.7, 5.18], [5.83, 10.52, 8.09], [0.98, 9.95, 4.08], [10.1, 8.76, 3.26], [11.06, 10.42, 1.92], [3.95, 10.87, 6.13], [2.74, 2.61, 9.2], [9.07, 10.92, 3.02], [1.47, 5.42, 3.71], [8.6, 11.28, 0.77], [6.34, 11.27, 5.68], [2.78, 4.1, 11.34], [9.57, 3.22, 0.56], [2.61, 8.32, 3.47], [0.95, 5.07, 1.38], [6.7, 0.33, 2.5], [4.67, 4.13, 9.02], [6.58, 0.27, 10.33]], "W": [[3.69, 6.3, 4.91], [1.91, 7.45, 8.67], [1.85, 2.75, 2.24], [4.78, 2.18, 10.8], [11.25, 7.98, 7.01], [9.0, 0.31, 5.5], [6.4, 2.87, 3.46], [9.25, 7.37, 5.24], [4.2, 6.38, 7.45], [5.83, 4.22, 6.15], [6.71, 5.52, 8.52], [11.35, 0.92, 3.57], [2.37, 8.61, 6.14], [1.65, 5.86, 6.5], [8.38, 4.66, 4.26], [10.15, 5.88, 0.19], [10.13, 2.7, 5.34], [5.47, 9.15, 10.51], [10.14, 10.53, 8.09], [7.39, 9.45, 4.1], [7.13, 2.28, 0.62], [0.7, 3.31, 7.5], [11.11, 10.56, 10.86], [10.95, 8.1, 9.95], [1.27, 3.13, 4.89], [9.5, 8.7, 0.7], [2.13, 10.95, 1.9], [9.77, 2.1, 7.87], [5.21, 8.74, 5.96], [4.4, 6.59, 10.17], [8.06, 9.43, 6.68], [4.62, 11.09, 0.65], [6.78, 6.7, 5.76], [7.47, 2.27, 5.9], [3.75, 8.61, 1.24], [0.22, 0.55, 6.26], [0.72, 8.09, 1.48], [11.2, 1.39, 0.89], [1.38, 10.19, 8.12], [8.77, 2.02, 2.9], [5.82, 6.72, 0.95], [7.9, 7.17, 2.73], [10.39, 6.3, 2.74], [3.35, 6.09, 1.98], [8.29, 9.65, 9.93], [11.24, 5.62, 8.72], [0.22, 3.52, 10.45], [6.79, 9.35, 1.36], [2.28, 9.5, 10.68], [0.59, 1.09, 9.29], [10.79, 3.69, 2.79], [7.8, 0.45, 8.01], [7.04, 2.89, 8.85], [3.74, 0.06, 9.4], [5.23, 7.95, 3.42], [7.83, 6.96, 10.67], [2.51, 1.19, 7.09], [8.98, 4.32, 9.77], [1.7, 6.59, 11.05], [4.95, 3.98, 1.35], [3.88, 9.03, 8.35], [5.86, 5.43, 3.45], [3.34, 3.72, 6.77], [9.25, 1.25, 10.23], [8.68, 4.59, 6.96], [6.48, 8.03, 8.36], [2.28, 1.36, 0.02], [4.27, 1.58, 2.37], [7.89, 4.77, 1.54], [3.73, 3.79, 4.0], [5.1, 1.69, 7.76], [4.63, 10.47, 3.46], [2.47, 0.77, 4.31], [10.79, 5.29, 5.43], [8.99, 7.07, 8.06]]}}, "density": {"method": "The volume that VASP's r²SCAN gave after the learned potential's quench.", "known_error": "Against 31 measured amorphous metals it was 3% high on average, and its root-mean-square error in a change was 9%.", "g_per_cm3": 16.9}, "resistivity": {"method": "Calculated by the Kubo–Greenwood formula, in r²SCAN without spin, by our plane-wave PAW DFT code, at 500 eV on a shifted 3×3×3 mesh. The formula's delta function is broadened to a half-width of 0.1 eV at 1/e of its height. The conductivity is averaged over the axes. The structure is VASP's relaxed one, with no thermal motion, so the temperature enters only by the Fermi function. Spin–orbit coupling, localisation beyond the cell, and a real sample's impurities, voids and surfaces are left out.", "known_error": "It narrowly missed our bar on 93 measured amorphous metals with under 40% of Mn, Fe and Co. It was about 10% low on average, and the root-mean-square error of the logarithm was 26% (32% among films), against 53% for one constant. By a split made afterwards, the 71 that are based on transition metals give 21% against 28%, with 83% of clearly different pairs in the right order, where our bar is 85%. All ten that measure over 300 µΩ cm came out at 0.4 to 0.7 of that. Only one of the 93 held nitrogen, and none was a boride or phosphide of an early transition metal.", "at_300_k_microohm_cm": 141.0, "at_other_broadenings_microohm_cm": {"0.05 eV": 149.0, "0.2 eV": 142.0, "0.4 eV": 138.0}, "notes_on_the_results": {"cautions": ["Among the checked alloys that were calculated at 100 to 200 µΩ cm, one constant did as well as this method (22%), so a small difference from another such alloy may not be real."]}}, "density_of_states": {"method": "Our sums over the same levels, in r²SCAN without spin, by our plane-wave PAW DFT code, each broadened by exp(−x²/s²) with s = 0.15 eV, and counting both spins.", "known_error": "It wasn't checked against measurements. A measured Sommerfeld coefficient is larger than the bare one, by the electrons' coupling to vibrations and spins.", "at_the_fermi_level_per_ev_and_atom": 0.63}, "run_times": ["r²SCAN ground state and Kubo–Greenwood sums in our DFT code (97 atoms): 271 s on 16 vCPUs (AMD EPYC)."]}